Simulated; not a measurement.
{"material": "amorphous Ga₇₇Al₂₃ oxide", "family": "amorphous oxide semiconductors", "design": {"base": "Ga", "second": "Al", "second_percent": 23, "third": null, "third_percent": 0, "fourth": null, "fourth_percent": 0}, "nominal_atomic_percent": {"Al": 9.2, "Ga": 30.8, "O": 60.0}, "method": "One cell of this glass, which learned potentials quenched from the melt and DFT then relaxed. One cell's values scatter about the glass's. Springs kept the hot anions from pairing. So fast a quench leaves more disorder than a real glass has, and the composition may really crystallise or unmix. VASP then calculated the cells in r²SCAN+rVV10 at one k-point, without spin. A cell counts as relaxed if no force is over 0.15 eV/Å. A learned potential proposes how the ions follow a strain or a field, and directions in which it slides are pinned. That can leave one cell's modulus a fifth too high. The moduli are Voigt's averages, an upper bound. Neighbours are counted within 1.32 times the cation's usual distance to its three nearest anions, and their means are over the cations. The mean bond length averages each kind of bond's median. The formation energy is from the elements' crystals and molecules, whose runs had their own cutoff and k-meshes, with no correction. The electrons' responses are plain r²SCAN's. The spectrum is of independent electrons on a finer mesh, with the empty bands raised by HSE06's shift. Tauc's line is fitted where α is 30,000 to 200,000 per cm, and no gap is given where it ends well below the cells' lowest transitions. The index is at 633 nm, from ε∞ in a finite field, with that spectrum's dispersion.", "check_against_measurements": {"summary": "Against measurements on dense films and bulk glasses of oxides and oxynitrides, this method's mean error, and its root-mean-square error in a change, were: density 1% low and 5% (45 cases); Young's modulus 18% low and 21% (29 cases); index 1% high and 3% (34 cases); dielectric constant κ 3% low and 37% (76 cases); Tauc gap 13% low and 23% (31 cases, and 1 with no value). Over amorphous materials of all sorts, they were 1% high and 2% for 50 bond lengths, and 1% high and 13% for 53 coordination numbers. No formation energy or thermal conductivity was compared.", "properties": {"density": {"bar": "met", "least_change_taken_as_resolved": "12%"}, "Young's modulus": {"bar": "missed, with an error in a change of 21% (23% among films), against a bar of 11% and 64% for predicting no change", "least_change_taken_as_resolved": "26%"}, "refractive index": {"bar": "missed, with an error in a change of 4.1% among films, against a bar of 3.5% and 19% for predicting no change", "least_change_taken_as_resolved": "7%"}, "dielectric constant κ": {"bar": "missed, with an error in a change of 37% (45% among films), against a bar of 15% and 90% for predicting no change", "least_change_taken_as_resolved": "57%"}, "mean bond length": {"bar": "missed, with an error in a change of 2.7% among films, against a bar of 2% and 22% for predicting no change", "least_change_taken_as_resolved": "4%"}, "mean coordination number": {"bar": "missed, with an error in a change of 13% (15% among films), against a bar of 10% and 69% for predicting no change", "least_change_taken_as_resolved": "17%"}}}, "atoms_in_the_cell": {"Al": 9, "Ga": 31, "O": 60}, "density_g_per_cm3": 5.048, "youngs_modulus_gpa": 139.796, "mean_coordination": 4.75, "mean_bond_length_angstrom": 1.88, "formation_energy_ev_per_atom": -2.293, "static_dielectric_constant": 11.397, "refractive_index": 1.868, "bulk_modulus_gpa": 117.584, "shear_modulus_gpa": 53.691, "electronic_dielectric_constant": 3.404, "hse06_gap_between_levels_at_gamma_ev": 3.791, "failures": [], "structure_from_the_learned_potential": {"cubic_cell_side_angstrom": 10.366, "positions_angstrom": {"Al": [[6.751, 2.831, 3.319], [10.094, 8.91, 1.878], [7.812, 1.204, 5.896], [2.782, 6.058, 3.42], [5.226, 5.194, 1.841], [3.993, 7.804, 5.08], [4.52, 0.924, 9.439], [3.041, 9.503, 7.217], [9.353, 3.427, 1.862]], "Ga": [[2.167, 0.146, 4.451], [0.013, 10.105, 6.824], [5.739, 9.295, 6.88], [5.991, 8.219, 0.794], [3.972, 7.558, 9.175], [9.293, 1.783, 8.861], [6.882, 6.072, 8.344], [1.701, 3.012, 2.821], [9.278, 6.157, 0.355], [7.136, 3.434, 0.028], [1.357, 9.957, 9.614], [7.778, 6.243, 2.873], [0.78, 7.301, 8.644], [2.849, 8.491, 2.015], [6.826, 9.11, 3.901], [8.249, 8.609, 8.878], [8.507, 7.403, 5.878], [5.977, 3.247, 7.403], [7.326, 0.494, 0.954], [4.254, 4.259, 9.294], [8.796, 4.177, 6.994], [1.222, 4.321, 8.086], [9.346, 0.723, 3.579], [1.8, 2.213, 0.154], [2.062, 5.193, 0.547], [4.779, 1.425, 5.275], [4.24, 1.076, 2.081], [1.203, 2.562, 5.637], [10.265, 4.943, 4.298], [3.777, 4.552, 6.152], [0.705, 8.006, 4.575]], "O": [[3.123, 10.17, 2.85], [8.429, 6.784, 9.229], [9.9, 6.604, 4.769], [7.469, 7.379, 4.279], [3.327, 5.875, 9.656], [5.334, 1.679, 3.485], [1.233, 9.049, 0.918], [10.291, 2.239, 2.868], [9.945, 3.453, 8.3], [2.972, 2.394, 1.628], [5.779, 7.21, 9.264], [8.94, 10.32, 1.838], [3.416, 5.269, 1.928], [10.063, 8.446, 6.225], [2.305, 8.689, 5.305], [7.102, 4.263, 8.685], [0.837, 3.816, 1.224], [0.299, 1.241, 9.979], [4.197, 8.027, 6.922], [4.57, 9.98, 8.28], [8.94, 4.748, 3.043], [3.956, 7.492, 3.281], [5.393, 0.971, 0.633], [5.424, 4.149, 0.415], [2.851, 0.749, 9.99], [2.323, 3.704, 9.5], [8.184, 10.065, 4.786], [0.478, 0.861, 5.349], [1.62, 4.64, 3.767], [6.18, 4.493, 3.141], [0.693, 6.28, 10.259], [2.405, 2.108, 4.286], [6.374, 9.498, 2.191], [5.392, 8.966, 5.022], [6.383, 6.567, 1.627], [1.517, 7.257, 2.932], [2.285, 3.561, 6.759], [0.781, 5.947, 7.475], [4.115, 8.359, 0.579], [9.086, 7.364, 1.76], [1.559, 0.091, 7.722], [7.608, 2.826, 6.704], [4.975, 3.192, 5.761], [7.387, 8.429, 7.213], [3.492, 5.99, 5.109], [6.159, 0.741, 6.362], [7.187, 9.344, 10.142], [7.631, 2.507, 1.772], [7.934, 5.804, 6.735], [8.682, 4.433, 0.521], [4.822, 2.501, 8.677], [7.997, 2.073, 4.311], [10.095, 8.865, 8.935], [8.933, 0.725, 7.353], [3.42, 0.41, 5.891], [4.882, 4.941, 7.623], [2.341, 8.352, 8.676], [0.286, 9.514, 3.498], [10.1, 3.738, 5.663], [7.719, 1.738, 9.774]]}}, "structure_relaxed_by_dft": {"cubic_cell_side_angstrom": 10.344, "positions_angstrom": {"Al": [[6.748, 2.82, 3.319], [10.074, 8.887, 1.883], [7.798, 1.185, 5.896], [2.786, 6.046, 3.411], [5.223, 5.182, 1.839], [3.984, 7.788, 5.073], [4.506, 0.926, 9.417], [3.01, 9.489, 7.194], [9.342, 3.415, 1.856]], "Ga": [[2.14, 0.135, 4.427], [0.009, 10.067, 6.83], [5.717, 9.287, 6.875], [5.966, 8.197, 0.774], [3.965, 7.562, 9.098], [9.271, 1.774, 8.847], [6.853, 6.06, 8.307], [1.71, 3.012, 2.826], [9.256, 6.147, 0.344], [7.122, 3.42, 0.03], [1.353, 9.938, 9.601], [7.765, 6.224, 2.867], [0.741, 7.298, 8.584], [2.842, 8.471, 1.992], [6.795, 9.096, 3.89], [8.222, 8.608, 8.846], [8.471, 7.392, 5.854], [5.983, 3.223, 7.384], [7.31, 0.497, 0.96], [4.248, 4.258, 9.272], [8.785, 4.179, 7.003], [1.233, 4.319, 8.082], [9.338, 0.72, 3.594], [1.793, 2.215, 0.171], [2.06, 5.201, 0.538], [4.753, 1.423, 5.252], [4.242, 1.067, 2.069], [1.216, 2.539, 5.656], [10.243, 4.915, 4.299], [3.792, 4.549, 6.138], [0.709, 7.963, 4.575]], "O": [[3.115, 10.147, 2.838], [8.424, 6.776, 9.182], [9.844, 6.587, 4.725], [7.414, 7.359, 4.268], [3.317, 5.881, 9.607], [5.337, 1.669, 3.473], [1.226, 9.022, 0.92], [10.282, 2.233, 2.866], [9.942, 3.439, 8.302], [2.984, 2.403, 1.636], [5.775, 7.204, 9.25], [8.922, 10.286, 1.854], [3.418, 5.265, 1.919], [10.058, 8.392, 6.242], [2.302, 8.662, 5.317], [7.119, 4.251, 8.663], [0.834, 3.819, 1.226], [0.289, 1.236, 9.985], [4.182, 7.991, 6.927], [4.543, 9.951, 8.269], [8.913, 4.716, 3.043], [3.953, 7.486, 3.271], [5.388, 0.989, 0.618], [5.415, 4.142, 0.415], [2.848, 0.744, 9.991], [2.334, 3.696, 9.49], [8.168, 10.018, 4.799], [0.45, 0.854, 5.339], [1.633, 4.639, 3.772], [6.17, 4.478, 3.139], [0.692, 6.281, 10.213], [2.413, 2.099, 4.293], [6.334, 9.49, 2.181], [5.358, 8.965, 5.016], [6.373, 6.551, 1.614], [1.513, 7.228, 2.924], [2.307, 3.555, 6.762], [0.755, 5.923, 7.429], [4.091, 8.355, 0.549], [9.068, 7.349, 1.764], [1.557, 0.143, 7.705], [7.619, 2.807, 6.691], [4.981, 3.192, 5.732], [7.364, 8.411, 7.184], [3.494, 5.986, 5.097], [6.139, 0.755, 6.358], [7.169, 9.331, 10.12], [7.624, 2.49, 1.773], [7.9, 5.79, 6.699], [8.667, 4.421, 0.52], [4.809, 2.494, 8.647], [7.984, 2.047, 4.308], [10.066, 8.882, 8.903], [8.892, 0.695, 7.354], [3.398, 0.406, 5.881], [4.905, 4.949, 7.605], [2.305, 8.354, 8.63], [0.312, 9.492, 3.502], [10.087, 3.715, 5.667], [7.687, 1.723, 9.742]]}}, "run_times": ["melt and quench on the learned potential PET-MAD-S 1.6 (with VASP's single points, to correct its pressure), 6 runs (100 atoms): 2,594 to 3,141 s each on 16 vCPUs (AMD EPYC).", "r²SCAN+rVV10 relaxation in VASP, 6 runs (100 atoms): 438 to 1,403 s each on 16 vCPUs (AMD EPYC, Intel Xeon).", "r²SCAN response to a field in VASP, 4 runs (100 atoms): 1,114 to 2,922 s each on 16 vCPUs (AMD EPYC, Intel Xeon).", "r²SCAN+rVV10 force constants in VASP, 4 runs (100 atoms): 826 to 1,383 s each on 16 vCPUs (AMD EPYC, Intel Xeon).", "r²SCAN+rVV10 elastic constants in VASP, 6 runs (100 atoms): 1,164 to 2,148 s each on 16 vCPUs (AMD EPYC, Intel Xeon).", "HSE06 levels in VASP, 4 runs (100 atoms): 226 to 385 s each on 16 vCPUs (AMD EPYC, Intel Xeon).", "r²SCAN optical spectrum in VASP, 4 runs (100 atoms): 894 to 3,023 s each on 16 vCPUs (AMD EPYC, Intel Xeon)."]}